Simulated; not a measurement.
{"formula": "La2WO6", "space_group": "Pmn2_1", "property": "electronic permittivity and Born charges", "method": {"name": "HSE06 perturbation theory, with the ions held, on the structure from r²SCAN", "program": "dft", "known_error": "In our tests of HSE06 on 19 crystals without moments, the electronic permittivity was typically 2% from the measured one, and at worst 35% too low."}, "notes": ["Those differ slightly, which adds to the error of any difference between the runs, and can by itself fail a check.", "The indices and the reflectance, at normal incidence, hold well below the gap and above the vibrations, and the polarisability is by Clausius and Mossotti's relation. A single permittivity is a mean over directions, and the single index and the reflectance follow from the mean electronic permittivity. The principal indices are listed lowest first, and the birefringence is their spread.", "Tensors have x along a and y in the plane of a and b, and a Born tensor is that of the atom at its site's listed position, with a row for each direction of the field. An element's sites are numbered in the structure's order.", "The structure's stability wasn't tested in HSE06.", "The values leave out spin–orbit coupling.", "The remaining notes are on the crystal's structure and ground state.", "A real form can lie above another if it is made at high pressure or temperature. DFT can also misrank two forms, as r²SCAN puts rutile above anatase, and hcp Co above bcc.", "In a wide-gap oxide of Ti, V, Nb, Ta, Mo or W, the gap in r²SCAN is typically 0 to 15% below the measured edge of absorption, by our tests."], "caution": "Some of these results are doubtful; see the notes after them.", "structure": {"cell": {"a": 16.578, "b": 8.89, "c": 5.529}, "sites": [["La", "2a", 0, 0.0371, 0], ["La", "2a", 0, 0.7106, 0.4158], ["La", "4b", 0.1598, 0.0059, 0.5065], ["La", "4b", 0.1811, 0.3411, 0.0371], ["W", "2a", 0, 0.2492, 0.5205], ["W", "4b", 0.1682, 0.7299, 0.989], ["O", "2a", 0, 0.0077, 0.5414], ["O", "2a", 0, 0.4482, 0.5373], ["O", "4b", 0.0794, 0.2117, 0.2743], ["O", "4b", 0.0837, 0.2139, 0.7565], ["O", "4b", 0.0957, 0.874, 0.17], ["O", "4b", 0.0996, 0.7709, 0.7283], ["O", "4b", 0.1108, 0.5828, 0.1494], ["O", "4b", 0.2296, 0.572, 0.8593], ["O", "4b", 0.2416, 0.798, 0.231], ["O", "4b", 0.2449, 0.8608, 0.7701]], "relaxed_in": "r²SCAN", "starting_structure": "a measured one from the Crystallography Open Database"}, "values": {"electronic_permittivity": 4.03, "refractive_index": 2.01, "principal_refractive_indices": [1.999, 2.01, 2.015], "birefringence": 0.016, "reflectance_below_the_gap": 0.112, "electronic_polarisability_Å3_per_formula_unit": 16.3, "electronic_permittivity_tensor": [[4.04, 0, 0], [0, 4.0, 0], [0, 0, 4.06]], "born_charges_e": [{"site": "La1", "mean": 4.1, "tensor": [[3.49, 0, 0], [0, 3.95, -0.5], [0, -0.57, 4.84]]}, {"site": "La2", "mean": 4.71, "tensor": [[4.93, 0, 0], [0, 4.62, -0.38], [0, 0.41, 4.57]]}, {"site": "La3", "mean": 4.06, "tensor": [[4.37, -0.09, 0.15], [0.13, 4.11, -0.23], [-0.04, -0.34, 3.7]]}, {"site": "La4", "mean": 4.44, "tensor": [[4.21, 0.36, 0.24], [0.15, 4.71, -0.3], [0.2, 0.13, 4.39]]}, {"site": "W1", "mean": 6.56, "tensor": [[6.67, 0, 0], [0, 6.22, 0.08], [0, -0.2, 6.78]]}, {"site": "W2", "mean": 6.58, "tensor": [[6.67, -0.39, -0.12], [-0.39, 6.35, 0.01], [-0.16, 0.15, 6.74]]}, {"site": "O1", "mean": -2.65, "tensor": [[-2.51, 0, 0], [0, -3.06, -0.12], [0, 0.04, -2.39]]}, {"site": "O2", "mean": -2.26, "tensor": [[-0.9, 0, 0], [0, -4.97, 0.18], [0, 0.25, -0.91]]}, {"site": "O3", "mean": -2.61, "tensor": [[-3.06, 0.03, 1.13], [-0.15, -1.71, 0.03], [1.14, -0.11, -3.06]]}, {"site": "O4", "mean": -2.59, "tensor": [[-3.04, -0.01, -1.04], [-0.16, -1.7, 0.02], [-1.1, 0.17, -3.02]]}, {"site": "O5", "mean": -2.69, "tensor": [[-2.83, 0.9, 0.29], [0.89, -2.7, -0.58], [0.33, -0.48, -2.54]]}, {"site": "O6", "mean": -2.53, "tensor": [[-2.66, 0.2, -1.6], [0.21, -1.53, 0.52], [-1.54, 0.5, -3.41]]}, {"site": "O7", "mean": -2.26, "tensor": [[-2.0, -0.3, 0.95], [-0.39, -3.08, 0.59], [1.03, 0.56, -1.72]]}, {"site": "O8", "mean": -2.47, "tensor": [[-2.04, 0.66, 1.11], [0.71, -3.43, -0.29], [1.12, -0.19, -1.94]]}, {"site": "O9", "mean": -2.49, "tensor": [[-2.7, -0.3, -1.2], [-0.25, -1.77, -0.23], [-1.1, -0.32, -3.01]]}, {"site": "O10", "mean": -2.66, "tensor": [[-2.78, -0.42, -0.02], [-0.47, -2.62, 0.33], [0.02, 0.4, -2.57]]}]}, "ground_state": {"method": "r²SCAN", "program": "dft", "energy_above_hull_meV_per_atom": 7, "magnetic_order": "none"}, "notes_on_the_results": {"notes": ["The field's k-mesh was a little too coarse. So HSE06's response is corrected by two thirds of the change that r²SCAN shows from that mesh to a converged one, since HSE06's electronic permittivity changed by about that share in our tests. Uncorrected, the mean electronic permittivity is 4.01.", "The remaining notes are on the crystal's structure and ground state.", "The crystal lies 7 meV per atom above another structure of this formula, one from the Materials Project in space group P2_12_12_1."]}, "run_times": {"this_property": ["HSE06 single point (54 atoms, 4 k-points): 49 s on 16 vCPUs (AMD EPYC).", "HSE06 DFPT permittivity and Born charges with their ground state (54 atoms, 4 k-points): 23 min on 32 vCPUs (AMD EPYC).", "r²SCAN DFPT permittivity and Born charges with their ground state (54 atoms, 4 k-points): 4.4 min on 16 vCPUs (AMD EPYC).", "r²SCAN DFPT permittivity and Born charges with their ground state (54 atoms, 12 k-points, further k-points of its own for the field's response): 2.1 min on 16 vCPUs (AMD EPYC).", "Together these used 14 vCPU-hours."]}}